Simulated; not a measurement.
{"formula": "Ca6Ag2S", "space_group": "P2_1/c", "property": "Bader charges", "method": {"name": "r²SCAN, with Bader's analysis of the density", "program": "our DFT code", "known_error": "In our tests on over 100 crystals, our DFT code's and VASP's mean charges of an element differed by 0.01 e in the median, and by about 0.3 e at most, in perchlorates, where our DFT code's match a calculation with all the electrons."}, "notes": ["A Bader charge is not an oxidation state: in a salt it's usually smaller, and in an alloy it also counts how the atoms share the space.", "Our own script averages the atoms' charges, and gives any maximum of the density on a bond between two like atoms of a non-metal or metalloid to those atoms.", "Electrons between the atoms, as in an electride, count as an atom's unless the density has a maximum there."], "structure": {"cell": {"a": 6.975, "b": 7.918, "c": 12.295, "beta": 123.35}, "sites": [["Ca", "4e", 0.1155, 0.0375, 0.2527], ["Ca", "4e", 0.2257, 0.6849, 0.064], ["Ca", "4e", 0.3905, 0.1803, 0.0614], ["Ag", "4e", 0.3007, 0.1087, 0.7555], ["S", "2a", 0, 0, 0]], "relaxed_in": "r²SCAN", "starting_structure": "a calculated one from the Alexandria database"}, "values": {"mean_charges_e": {"Ca": 1.21, "Ag": -2.79, "S": -1.69}, "mean_basin_volumes_Å3": {"Ca": 20.0, "Ag": 65.0, "S": 33.8}}, "ground_state": {"method": "r²SCAN", "program": "our DFT code", "energy_above_hull_meV_per_atom": 72, "magnetic_order": "none"}, "run_times": {"this_property": ["Our DFT code, r²SCAN single point with Bader charges (18 atoms, 160 k-points): 38 s on 16 vCPUs (Intel Xeon)."]}}